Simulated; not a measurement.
{"formula": "DyMoO4Br", "space_group": "P-1", "property": "dielectric response", "method": {"name": "r²SCAN perturbation theory, at 0 K", "program": "our DFT code", "known_error": "In our tests against measurements, in r²SCAN, electronic permittivities under 5, in transition metals' compounds, were typically 10% off (4 crystals), and static ones under 20 were 4% off (85, mostly measured at room temperature); in oxides with 4f in the core, three electronic ones were within 7% and four static ones under 30 were 1 to 22% off."}, "notes": ["The indices and the reflectance, at normal incidence, hold well below the gap and above the vibrations, and the polarisability is by Clausius and Mossotti's relation. A single permittivity is a mean over directions, and the single index and the reflectance follow from the mean electronic permittivity. The principal indices are listed lowest first, and the birefringence is their spread.", "Tensors have x along a and y in the plane of a and b, and a Born tensor is that of the atom at its site's listed position, with a row for each direction of the field. An element's sites are numbered in the structure's order.", "The listed frequencies are harmonic, at Γ and transverse, with each degenerate set given once. Stability away from Γ wasn't calculated.", "The remaining notes are on the crystal's structure and ground state.", "Dy is calculated as trivalent, with its 4f electrons held in the core, so their moment and levels are left out. Its PAW file is pslibrary's, regenerated with an added f projector that was set by agreement with VASP.", "The gap in r²SCAN is usually too narrow, but the 4f levels that are left out, above all Pr's and Tb's, can really lie inside a wide gap, and make the real one narrower still."], "caution": "The crystal's structure or ground state is in some doubt; see the notes after the results.", "values": {"static_permittivity": 10.8, "electronic_permittivity": 3.78, "ionic_permittivity": 7.07, "refractive_index": 1.94, "principal_refractive_indices": [1.885, 1.954, 1.991], "birefringence": 0.106, "reflectance_below_the_gap": 0.103, "electronic_polarisability_Å3_per_formula_unit": 14.2, "static_permittivity_tensor": [[11.4, -1.8, -0.6], [-1.8, 10.3, 0.2], [-0.6, 0.2, 10.8]], "electronic_permittivity_tensor": [[3.82, 0.02, 0.03], [0.02, 3.56, 0.04], [0.03, 0.04, 3.95]], "born_charges_e": [{"site": "Dy1", "mean": 4.87, "tensor": [[4.53, 0.05, -0.08], [0.07, 4.59, 0.18], [0.02, -0.02, 5.48]]}, {"site": "Dy2", "mean": 4.42, "tensor": [[4.61, 0.05, 0.01], [0.26, 4.26, 0.18], [0.14, 0.05, 4.38]]}, {"site": "Mo1", "mean": 4.49, "tensor": [[4.77, 0.06, 0.45], [-0.04, 4.21, 0.01], [-0.05, 0.23, 4.5]]}, {"site": "Mo2", "mean": 4.62, "tensor": [[4.65, 0.07, 0.03], [0.02, 4.59, -0.07], [0.61, 0.07, 4.63]]}, {"site": "O1", "mean": -2.21, "tensor": [[-2.27, 0.7, 0.62], [0.93, -2.99, -0.57], [0.65, -0.45, -1.36]]}, {"site": "O2", "mean": -1.96, "tensor": [[-1.33, -0.51, 0.42], [-0.69, -3.32, 0.75], [0.42, 0.6, -1.23]]}, {"site": "O3", "mean": -2.31, "tensor": [[-2.45, 0.82, 0.8], [1.08, -3.02, -0.72], [0.79, -0.61, -1.47]]}, {"site": "O4", "mean": -1.85, "tensor": [[-0.99, 0, -0.49], [0.01, -0.79, -0.11], [-0.43, -0.09, -3.76]]}, {"site": "O5", "mean": -1.97, "tensor": [[-1.05, 0.01, 0.14], [-0.06, -0.83, -0.28], [-0.14, -0.42, -4.02]]}, {"site": "O6", "mean": -1.93, "tensor": [[-1.0, -0.64, 0.24], [-0.85, -3.62, 1.0], [0.21, 0.92, -1.18]]}, {"site": "O7", "mean": -1.87, "tensor": [[-3.59, -0.31, -1.01], [-0.45, -0.78, -0.1], [-1.17, -0.08, -1.23]]}, {"site": "O8", "mean": -1.97, "tensor": [[-3.86, -0.26, -1.24], [-0.25, -0.76, -0.16], [-1.24, -0.15, -1.29]]}, {"site": "Br1", "mean": -1.17, "tensor": [[-1.08, -0.03, -0.1], [0.01, -0.8, -0.04], [-0.03, 0.03, -1.63]]}, {"site": "Br2", "mean": -1.16, "tensor": [[-0.94, 0, 0.22], [-0.02, -0.74, -0.09], [0.21, -0.08, -1.81]]}], "infrared_active_frequencies_cm-1": [24, 58, 70, 82, 88, 104, 108, 111, 122, 134, 136, 140, 159, 171, 175, 178, 193, 214, 228, 231, 244, 275, 291, 295, 316, 323, 334, 338, 353, 396, 415, 739, 791, 839, 854, 875, 939, 953, 957], "permittivity_that_each_adds": [1.21, 0.35, 0.04, 0.05, 0.03, 0.12, 0.2, 0.05, 0.56, 0.41, 0.57, 0.63, 0.01, 0.63, 0.33, 0.01, 0.23, 0.03, 0.16, 0.08, 0.04, 0.03, 0.02, 0.03, 0.01, 0.07, 0.02, 0.02, 0.05, 0.0, 0.16, 0.35, 0.04, 0.22, 0.03, 0.24, 0.0, 0.02, 0.01], "other_optical_frequencies_cm-1": [40, 46, 53, 59, 66, 77, 94, 103, 113, 116, 118, 128, 131, 145, 147, 151, 165, 169, 182, 194, 221, 224, 227, 238, 279, 287, 316, 319, 331, 335, 351, 374, 393, 421, 743, 790, 823, 843, 860, 893, 954, 963], "highest_polar_longitudinal_frequency_cm-1": 980}, "structure": {"cell": {"a": 6.895, "b": 7.209, "c": 10.859, "alpha": 103.78, "beta": 107.73, "gamma": 94.25}, "sites": [["Dy", "2i", 0.1171, 0.3406, 0.2334], ["Dy", "2i", 0.157, 0.1112, 0.7321], ["Mo", "2i", 0.2279, 0.8151, 0.1335], ["Mo", "2i", 0.2723, 0.5898, 0.6269], ["O", "2i", 0.0956, 0.0127, 0.1814], ["O", "2i", 0.134, 0.639, 0.1997], ["O", "2i", 0.1563, 0.7855, 0.702], ["O", "2i", 0.1611, 0.7326, 0.9589], ["O", "2i", 0.1679, 0.5065, 0.4503], ["O", "2i", 0.2246, 0.4043, 0.6983], ["O", "2i", 0.462, 0.3462, 0.3311], ["O", "2i", 0.5046, 0.1205, 0.7946], ["Br", "2i", 0.2391, 0.0005, 0.4799], ["Br", "2i", 0.3136, 0.284, 0.0195]], "relaxed_in": "r²SCAN", "starting_structure": "a calculated one from the Materials Project"}, "ground_state": {"method": "r²SCAN", "program": "our DFT code", "energy_above_hull_meV_per_atom": 0, "magnetic_order_without_4f_moments": "none"}, "notes_on_the_results": {"notes": ["Of the 7.07 that the ions add to the mean permittivity, 1.21 comes from the vibration at 24 cm⁻¹ (kinetic energy 64% Br, 17% Dy and 15% O), 0.63 from that at 140 cm⁻¹ (47% Br, 25% Dy and 21% O) and 0.63 from that at 171 cm⁻¹ (47% O, 32% Dy and 18% Mo). The polar vibrations' mean frequency, weighted by what each adds and taken over inverse squares, is 54 cm⁻¹.", "The lowest optical vibration's kinetic energy is 64% Br, 17% Dy and 15% O, and the highest one's 99% O.", "The structure's symmetry forbids piezoelectricity.", "The remaining notes are on the crystal's structure and ground state.", "Learned potentials relaxed some other structures of this formula and put them higher, and DFT didn't calculate them, so one may still be lower."]}, "run_times": {"this_property": ["Our DFT code, r²SCAN DFPT Γ-point phonons, permittivity and Born charges with their ground state (28 atoms, 40 k-points, 96-point k-mesh for the field's response in a reduced basis): 1.7 h on 16 vCPUs (Intel Xeon)."]}}